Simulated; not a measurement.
{"formula": "TaRh3Al2", "space_group": "P4/mmm", "property": "electric field gradients and quadrupole couplings", "method": {"name": "r²SCAN", "program": "dft", "known_error": "In our tests on 74 crystals, 83 quadrupole couplings of various elements lay typically 10% from the measured ones, and within 25% four times in five, though small ones can be far off."}, "notes": ["The gradients are for atoms at rest. Vzz is the tensor's principal value of largest size. A coupling is the size of eQVzz/h, for the isotope's tabulated quadrupole moment Q (Stone, IAEA, INDC(NDS)-0833, 2021). A site's number counts its element's sites in the structure's order.", "Spin–orbit coupling is left out, which can move the gradients at and beside Ta. In our tests it moved some heavy elements' by next to nothing, and Bi's in Bi₂Se₃ by over half."], "caution": "Some of these results are doubtful; see the notes after them.", "values": {"sites": {"Ta": {"Vzz_1e21_V_per_m2": -3.41, "asymmetry": 0.0, "isotope": "181Ta", "quadrupole_coupling_size_MHz": 262, "highest_NQR_line_MHz": 56.1}, "Rh1": {"Vzz_1e21_V_per_m2": 1.06, "asymmetry": 0.0}, "Rh2": {"Vzz_1e21_V_per_m2": null}, "Al": {"Vzz_1e21_V_per_m2": -0.13, "asymmetry": 0.0, "Vzz_axis": "along c", "isotope": "27Al", "quadrupole_coupling_size_MHz": 0.447, "highest_NQR_line_MHz": 0.134}}}, "structure": {"cell": {"a": 2.902, "c": 9.961}, "sites": [["Ta", "1a", 0, 0, 0], ["Rh", "1d", 0.5, 0.5, 0.5], ["Rh", "2h", 0.5, 0.5, 0.1914], ["Al", "2g", 0, 0, 0.3439]], "relaxed_in": "r²SCAN", "starting_structure": "a calculated one from the Open Quantum Materials Database"}, "ground_state": {"method": "r²SCAN", "program": "dft", "energy_above_hull_meV_per_atom": 0, "magnetic_order": "none"}, "notes_on_the_results": {"notes": ["In 10²¹ V/m², Vzz comes out as +0.04 (asymmetry 0.00) at Rh2. That isn't given as a value, since it changes much with the k-points.", "At Al, a coarser mesh of k-points changes the gradient by 9%.", "By Löwdin's projections, Al's p orbital along the axis of Vzz holds 0.79 electrons, and the two across it 0.73 each on average. These counts move charge from anions to cations, so they compare only between sites with like neighbours, and to about 0.03 electron. In our tests an imbalance of under 0.2 electron followed the gradient poorly.", "At Ta and Rh1, a coarser mesh of k-points may change the gradient by up to a quarter, or by 0.04 × 10²¹ V/m² where it is small."]}, "run_times": {"this_property": ["r²SCAN single point with electric field gradients (6 atoms, 4,704 k-points): 9 s on 16 vCPUs (AMD EPYC).", "r²SCAN single point with electric field gradients (6 atoms, 2,312 k-points): 16 s on 4 vCPUs (AMD EPYC).", "r²SCAN single point (6 atoms, 1,014 k-points): 13 s on 4 vCPUs (AMD EPYC).", "Together these used 4.3 vCPU-minutes."]}}